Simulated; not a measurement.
{"formula": "K2Mn(SO4)2·2H2O", "space_group": "P-1", "property": "band gap", "method": {"name": "HSE06, without phonons or spin–orbit coupling", "program": "dft", "known_error": "We have no test on such salts of divalent manganese, and in our tests on ten ionic halides without moments, to which it gave 4 to 6 eV, HSE06 was 1.1 to 2.6 eV narrower than the measured band gap."}, "notes": ["Excitations within a partly filled d shell can absorb light far below this gap.", "Coordinates of k are in the reciprocal axes of the conventional cell.", "The remaining notes are on the crystal's structure and ground state.", "r²SCAN+U can choose the wrong magnetic order, or give one to a crystal that really has none."], "structure": {"cell": {"a": 6.543, "b": 7.312, "c": 10.693, "alpha": 72.76, "beta": 74.07, "gamma": 69.93}, "sites": [["K", "2i", 0.2102, 0.249, 0.0994], ["K", "2i", 0.2635, 0.733, 0.43], ["Mn", "2i", 0.2465, 0.0321, 0.7496], ["H", "2i", 0.1616, 0.4315, 0.7173], ["H", "2i", 0.2638, 0.6563, 0.8612], ["H", "2i", 0.3694, 0.6769, 0.7082], ["H", "2i", 0.3659, 0.3355, 0.7923], ["S", "2i", 0.2559, 0.7748, 0.075], ["S", "2i", 0.2679, 0.2274, 0.4138], ["O", "2i", 0.0746, 0.3693, 0.36], ["O", "2i", 0.1113, 0.8752, 0.1846], ["O", "2i", 0.142, 0.6585, 0.0417], ["O", "2i", 0.1903, 0.1068, 0.5468], ["O", "2i", 0.235, 0.7271, 0.7721], ["O", "2i", 0.2931, 0.3187, 0.729], ["O", "2i", 0.3087, 0.9327, 0.9558], ["O", "2i", 0.3929, 0.087, 0.323], ["O", "2i", 0.4165, 0.3324, 0.4255], ["O", "2i", 0.4646, 0.6446, 0.1184]], "relaxed_in": "r²SCAN+U (U = 1.7 eV on Mn)", "starting_structure": "a measured one from the Crystallography Open Database"}, "values": {"band_gap_eV": 5.9, "gap_type": "indirect", "valence_top_at": "zone-boundary point k = (0.5, 0.5, 0)", "conduction_bottom_at": "Γ", "least_direct_gap_eV": 6.08, "least_direct_gap_at": "Γ", "sizes_of_the_largest_moments_within_atomic_spheres_μB": {"Mn": 4.3}}, "ground_state": {"method": "r²SCAN+U", "program": "dft", "energy_above_hull_meV_per_atom": 0, "band_gap_eV": 4.8, "magnetic_order": "antiferromagnetic"}, "run_times": {"this_property": ["HSE06 single point with band energies (38 atoms, 18 k-points, bands at 7 k-points, spin-polarised): 4.4 min on 16 vCPUs (AMD EPYC)."]}}